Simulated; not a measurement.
{"formula": "Ta3CoGa2C", "space_group": "Fd-3m", "property": "relaxed structure and formation energy", "method": {"name": "r²SCAN", "program": "dft", "known_error": "On magnetic metals in our tests, it missed measured formation enthalpies by 0.08 eV per atom and volumes by 2% on average. Its competing phases and elements may have used any of our builds. Put on one zero, their energies agreed within 0.13 meV per atom in nine of ten, but about one magnetic run in fifty ended in another state."}, "notes": ["A learned potential took the relaxation's first steps, and DFT finished it. No distortion of lower symmetry was looked for, except any that an order of spins or orbitals brings, so the crystal may be unstable against one.", "The values with spin–orbit coupling rest on a further run, with no atom moved and the spins started along c. All the others leave it out.", "The hull is built from a list of measured and predicted phases of these elements, in the same method. Most of those were relaxed by a learned potential and then loosely by DFT, which in a few left the potential's cell as it was.", "In our tests the cohesive energies of 22 transition metals missed by 0.4 eV per atom on average, and a compound carries its elements' errors in proportion.", "The states at the Fermi level are averaged over about 0.1 eV.", "Our list of phases has no other structure of this formula, so none was compared.", "r²SCAN puts the magnetic metals Cr, Fe and Co too low in energy beside many of their compounds, so one that has been made can seem unstable, most of all where that element is among its competing phases. In our tests, the formation energies of CoSb, Co₂P, Zr₂Co, HfCo₂, FeGe, FeSi and Cr₃Si lay about 0.1 to 0.2 eV per atom above measured ones, but those of Pt's alloys with Cr or Fe (CrPt₃, FePt, FePt₃ and Fe₃Pt) lay about as far below."], "caution": "Some of these results are doubtful; see the notes after them.", "structure": {"origin_choice": 2, "cell": {"a": 11.503}, "sites": [["Ta", "48f", 0.4349, 0.125, 0.125], ["Co", "16c", 0, 0, 0], ["Ga", "32e", 0.2079, 0.2079, 0.2079], ["C", "16d", 0.5, 0.5, 0.5]], "relaxed_in": "r²SCAN", "before_relaxation": {"source": "a guess, made by putting other elements into another crystal's structure, and relaxing or resizing it with learned potentials", "space_group": "Fd-3m", "origin_choice": 2, "cell": {"a": 11.511}, "sites": [["Ta", "48f", 0.4356, 0.125, 0.125], ["Co", "16c", 0, 0, 0], ["Ga", "32e", 0.2079, 0.2079, 0.2079], ["C", "16d", 0.5, 0.5, 0.5]]}}, "values": {"formation_energy_eV_per_atom": -0.535, "energy_above_hull_meV_per_atom": 0, "cohesive_energy_eV_per_atom": 6.52, "band_gap_eV": 0.0, "states_at_fermi_level_per_eV_per_atom": 0.37, "unenhanced_sommerfeld_coefficient_mJ_per_K2_per_mol_of_atoms": 0.86, "density_g_per_cm3": 13.15, "volume_Å3_per_atom": 13.59, "magnetic_order": "antiferromagnetic", "kind_of_order_is_decided_in_this_method": false, "net_moment_μB_per_formula_unit": 0.0, "formation_energy_with_spin_orbit_eV_per_atom": -0.54, "band_gap_with_spin_orbit_eV": 0.0, "states_at_fermi_level_with_spin_orbit_per_eV_per_atom": 0.36, "dimensions_of_bonding": 3, "is_polar": false, "nearest_neighbours_Å": {"Ta–C": 2.17, "Co–Ga": 2.49}, "neighbours": {"Ta": "2 C at 2.17 Å (140° apart), 4 Ga (2 at 2.73 and 2 at 2.94 Å), 2 Co at 2.94 Å and 8 Ta (4 at 3.04 and 4 at 3.09 Å)", "Co": "6 Ga at 2.49 Å and 6 Ta at 2.94 Å [icosahedron]", "Ga": "3 Co at 2.49 Å, 3 Ga at 2.70 Å and 6 Ta (3 at 2.73 and 3 at 2.94 Å) [icosahedron]", "C": "6 Ta at 2.17 Å [CTa₆ octahedron]"}, "lowest_mixture_of_other_formulas": [{"formula": "Ta2GaC", "space_group": "P6_3/mmc", "share_of_atoms": 0.471, "formation_energy_eV_per_atom": -0.577, "structure_is_from": "the Materials Project"}, {"formula": "Co2TaGa", "space_group": "Fm-3m", "share_of_atoms": 0.269, "formation_energy_eV_per_atom": -0.37, "structure_is_from": "the Materials Project"}, {"formula": "Ta5Ga3C", "space_group": "P6_3/mcm", "share_of_atoms": 0.227, "formation_energy_eV_per_atom": -0.471, "structure_is_from": "our own calculations"}, {"formula": "CoGa3", "space_group": "P4_2/mnm", "share_of_atoms": 0.034, "formation_energy_eV_per_atom": -0.187, "structure_is_from": "the Materials Project"}], "energy_above_that_mixture_meV_per_atom": -51}, "notes_on_the_results": {"notes": ["The formation energy is relative to bcc Ta, ferromagnetic fcc Co (lower in r²SCAN than its usual form), α-Ga and graphite.", "The relaxed crystal is itself among the listed phases, one built by analogy with a form of Ta₃CoAl₂C.", "The magnetic order is undecided, since the lowest states are too close to rank with confidence. Only some starts reach its moments, and DFT often gives such a metal moments that the real one lacks, so this one's may not be real."]}, "run_times": {"relaxation_and_ground_state": ["The learned potential PET-OMat, first guess at the structure, which DFT may not use (28 atoms): 10 s on 4 vCPUs (Intel Xeon).", "r²SCAN single point, 5 runs (28 atoms): from 30 s (128 k-points, light settings) to 48 s (3×3×3 k-mesh, spin-polarised) on 4 vCPUs (Intel Xeon), summing to 3.2 min.", "r²SCAN single point, 9 runs (spin-polarised): from 6 s (28 atoms, 5×5×5 k-mesh, light settings) to 3.7 min (56 atoms, 64 k-points, light settings) on 16 vCPUs, summing to 8.7 min.", "r²SCAN relaxation, 4 runs (28 atoms, 5×5×5 k-mesh, spin-polarised): from 11 s (2 steps) to 15 s (5 steps) on 16 vCPUs (AMD EPYC), summing to 52 s.", "r²SCAN single point with band energies (28 atoms, 6×6×6 k-mesh, bands at 95 k-points, spin-polarised): 86 s on 16 vCPUs (Intel Xeon).", "r²SCAN single point with density of states (28 atoms, 4×4×4 k-mesh, 8×8×8 k-mesh for the density of states, spin-polarised): 37 s on 16 vCPUs (AMD EPYC).", "r²SCAN+SOC single point with density of states (28 atoms, 4×4×4 k-mesh, 8×8×8 k-mesh for the density of states): 8.0 min on 16 vCPUs (Intel Xeon).", "Together these used 5.5 vCPU-hours."]}}